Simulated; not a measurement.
{"film": "amorphous In–Ga–Zn oxide (In:Ga:Zn = 2:1:3)", "defect": "one added H", "method": "Plane-wave PAW DFT in VASP 6.6.1, with the potentials In_d, Ga_d_GW, Zn, O and H, at 450 eV, in a periodic amorphous cell of about 72 metal atoms, made self-consistent at the one k-point (¼, ¼, ¼). Each run begins with a rough one in PBEsol, which in a charged cell gives a BRMIX warning, as it starts from neutral atoms. Every run is a single point at a structure that r²SCAN relaxed in our DFT code, in a cell that a learned potential had quenched. A defect's structure is a minimum from a search about one site. It needn't be the lowest there, nor its charge the stable one. The cell has one defect for about 100 O, and a uniform background cancels any charge. Its O are matched to the perfect film's by the least movement, which also names any vacant site, and a distance from the defect is from the nearest of that site and its H. r²SCAN and LAK are meta-GGAs, and HSE06 is a screened hybrid. A shift is a core electron's binding energy, as XPS sees it, less its element's mean in the perfect cell. An initial-state shift has no hole, and is that of the depth of r²SCAN's 1s level, for the metals too. A shift with the hole comes from the cost in total energy of taking an electron from one atom's O 1s, In 3d, Ga 2p or Zn 2p shell and out of the cell, while the valence electrons relax, without spin, and the atoms and the other core electrons are held. That cost less the 1s level's depth is set against its mean over eight O, or two atoms of that metal, drawn at random from the perfect cell, and the difference is added to the initial-state shift. A defect's cell is aligned with the perfect one on the levels of the half of the atoms that lie furthest from the defect. The atoms described are any hydroxyl's O, the nearest metal to any H on metal and, where electrons are trapped, the nearby metal or pair of metals whose spheres gain most s electrons in r²SCAN. Beside an H, those must also match the metals that hold the electrons in our DFT code. If that leaves no O or no metal, the most changed one is added, which is that within 4 Å whose 1s level the defect moves most, up or down. In, Ga and Zn count as bonded to O within 2.65, 2.35 and 2.5 Å, and to H within 2.45, 2.2 and 2.25, and H to O within 1.3.", "film's_making": "The film is modelled by 7 cubic, periodic and stoichiometric cells of 162 atoms, with no surface and no hydrogen of their own. A learned potential cooled each from a melt, at 10 K/ps from 1,900 to 700 K, at no pressure. 3 more of this film's cells were dropped for beginning to crystallise. r²SCAN relaxed the cells to zero pressure, though a cube keeps a shear stress of about 1 GPa, and aged them: it put a vacancy (neutral, and +2) or a proton at each O, or a hydride beside each metal atom, relaxed, undid that and relaxed again, and kept any form that was over 0.04 eV lower with no O–O or metal–metal bond. A wider search can still find lower ones. A sputtered or ALD film isn't made so, and its structure may differ.", "known_errors": "An initial-state shift can have the wrong sign beside a defect: in our first 450 or so defects, r²SCAN's hole added 0.4 to 1.0 eV at a hydroxyl, and took 0.3 to 1.0 eV from a metal with trapped electrons, 0.2 ± 0.1 from a hydride's metal and 0.1 ± 0.2 from an O beside a vacancy. Beside a charged defect that was alone, with no free carriers, the shifts would be roughly 0.2 eV higher for each positive charge and lower for each negative one, which can be 100% of them, and that isn't added. The few drawn atoms leave the zero of the shifts with a hole unsure by about 0.04 eV, or 8% of a shift of 0.5 eV. In five defects' cells, a cutoff of 600 eV or four k-points moved r²SCAN's shifts by at most 0.01 eV, or 2% of their mean size. Between gases, such shifts were within about 5% of those of PySCF with all electrons, though each metal had only two or three gases. No larger cell was tried, and no second code has repeated a film.", "lab_check": "Against hydroxyls' measured O 1s shifts in eight crystalline hydroxides and oxyhydroxides, r²SCAN's were 14% (0.16 eV) off on average, mostly too small, which passes our bar of 25%. LAK's and HSE06's were 12% off. In amorphous InGaZnO₄, ZnGa₂O₄ and ZnAl₂O₄, seven separations of O 1s from a metal's line, less the same in that metal's own oxide, were 92% (0.23 eV) off in r²SCAN, which misses that bar, though the sources themselves scatter by 0.1 to 0.3 eV. The shifts of metal–metal bonds in GaSe and InSe had the right sign and were 33% too small, but are too few for a test. No shift at a vacancy or a hydride was checked.", "series": "XPS shifts: added H atoms in amorphous In–Ga–Zn oxide (In:Ga:Zn = 2:1:3)", "cell": {"name": "cell 7, site 161", "atoms_with_no_defect": "In24 Ga12 Zn36 O90", "side_Å": 12.76, "film's_density_g/cm³": 6.06}, "charge": "−1", "hydrogen_is": "H on metal", "atoms_within_4_Å_of_the_defect_or_described_below,_by_their_numbers_in_this_cell,_xyz_in_Å": "H 162: 0.00 0.00 0.00; Zn 44: -1.04 0.12 -1.26; Zn 60: -0.37 -1.08 1.20; O 100: 1.55 -0.62 1.78; O 75: -2.24 0.37 1.07; O 107: 0.03 -1.13 -2.37; O 121: 2.23 0.87 -1.16; O 94: -0.67 2.01 -1.67; Zn 63: -1.45 2.21 0.77; O 161: 0.64 2.49 1.03; Zn 57: 2.76 -0.40 0.22; O 146: -0.33 -2.81 0.40; Ga 25: 1.77 -0.46 -2.33; Zn 56: 1.17 1.24 2.47; In 11: 1.31 2.74 -1.02; O 104: -1.21 -1.26 2.99; O 91: 2.59 -1.87 -1.37; In 5: 0.74 -3.13 -1.36; O 112: -2.88 -0.52 -1.90; Zn 54: -3.73 -0.33 0.23; Ga 29: -2.23 0.40 3.08; O 120: -1.69 2.14 2.80", "about_this_form": ["This form came from a search for H on metal, which usually isn't the lowest at this charge: in r²SCAN a hydroxyl beside a metal–metal bond is often lower."], "atoms": [{"line": "O 1s of atom 75", "is": "the most changed O within 4 Å", "neighbours_(and_how_many_O_each_metal_has)": "Zn at 1.86 Å (4 O), Ga at 2.01 Å (5 O), Zn at 2.02 Å (4 O), Zn at 2.36 Å (4 O)", "from_the_defect_Å": 2.51, "in_the_perfect_film": "Zn at 1.95 Å (5 O), Zn at 1.98 Å (4 O), Zn at 2.02 Å (4 O), Zn at 2.05 Å (5 O)", "moved_from_there_Å": 0.79, "initial-state_shift_in_r²SCAN_eV": -0.18, "of_which_the_change_from_the_perfect_film_eV": -0.64, "shift_with_the_hole_eV": {"r²SCAN": -0.27, "LAK": -0.29, "HSE06": -0.28}}, {"line": "Zn 2p of atom 44", "is": "the nearest metal to an H on metal", "neighbours": "O at 1.97, 1.99 and 2.06 Å; H at 1.63 Å; nearest metal Zn at 2.81 Å", "from_the_defect_Å": 1.63, "in_the_perfect_film": "O at 1.92, 1.95, 1.98 and 2.06 Å; nearest metal Zn at 2.88 Å", "moved_from_there_Å": 0.19, "initial-state_shift_in_r²SCAN_eV": 0.47, "of_which_the_change_from_the_perfect_film_eV": 0.25, "shift_with_the_hole_eV": {"r²SCAN": 0.18, "LAK": 0.18, "HSE06": 0.16}}], "other_atoms_within_4_Å": {"columns": "the atom (and its neighbours), its distance from the defect in Å, its initial-state shift in r²SCAN, and the change in that from the perfect film, in eV", "rows": ["Zn 60 (4 O and 1 H, was 4 O) 1.66 -0.02 0.06", "O 100 (Zn4) 2.44 0.01 -0.34", "O 107 (InGaZn2) 2.62 0.04 -0.28", "O 121 (InGaZn) 2.66 -0.38 -0.05", "O 94 (InZn2, was InZn3) 2.70 -0.26 -0.11", "Zn 63 (4 O, was 5 O) 2.75 0.05 0.03", "O 161 (In2Zn2) 2.77 -0.18 -0.03", "Zn 57 (4 O) 2.80 -0.03 -0.02", "O 146 (In2Zn) 2.86 -0.43 -0.16", "Ga 25 (4 O) 2.96 -0.23 -0.02", "Zn 56 (4 O) 3.00 0.26 -0.06", "In 11 (6 O) 3.21 -0.28 0.02", "O 104 (InGaZn2) 3.46 0.23 -0.33", "O 91 (In2GaZn) 3.47 0.29 -0.02", "In 5 (6 O) 3.49 0.04 -0.03", "O 112 (InGaZn2) 3.49 0.80 0.22", "Zn 54 (4 O, was 5 O) 3.76 0.43 -0.30", "Ga 29 (5 O, was 4 O) 3.83 -0.06 -0.38", "O 120 (Ga2Zn) 3.91 -0.40 -0.58"]}, "initial-state_shifts_in_r²SCAN_of_the_cell's_90_O": {"mean_change_from_the_perfect_film_of_the_11_within_4_Å_eV": -0.21, "greatest_eV": {"here": 0.88, "at_the_same_sites_in_the_perfect_film": 0.89}, "number_over_+0.8_eV": {"here": 1, "at_the_same_sites_in_the_perfect_film": 1}}, "rough_addition_to_the_shifts_beside_the_defect_if_it_were_alone,_with_no_background_or_free_carriers,_as_a_point_charge_in_the_film's_calculated_static_permittivity_eV": -0.18, "mean_seconds_for_one_hole_on_16_vCPUs,_with_the_last_two_starting_from_r²SCAN's_orbitals": {"the start in PBEsol": 242, "r²SCAN": 377, "LAK": 418, "HSE06": 2475}, "run_times": ["r²SCAN ground state, with core levels and field gradients, in VASP, 2 runs (162 to 163 atoms): 465 to 736 s each on 16 vCPUs (Intel Xeon).", "single points with a core hole in r²SCAN, then LAK, then HSE06, in VASP, 2 runs (163 atoms): 3,501 to 3,527 s each on 16 vCPUs (Intel Xeon).", "LAK ground state, with core levels and field gradients, in VASP (163 atoms): 867 s on 16 vCPUs (AMD EPYC).", "HSE06 ground state, with core levels and field gradients, in VASP (163 atoms): 2,168 s on 16 vCPUs (Intel Xeon)."]}